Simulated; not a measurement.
{"formula": "Y2HfCo", "space_group": "Pnma", "property": "relaxed structure and formation energy", "method": {"name": "r²SCAN", "program": "dft", "known_error": "On alloys and other crystals with few anions or none in our tests, it missed measured formation enthalpies by 0.05 eV per atom and volumes by 1.5% on average. Its competing phases and elements may have used any of our builds. Put on one zero, their energies agreed within 0.13 meV per atom in nine of ten, but about one magnetic run in fifty ended in another state."}, "notes": ["The values with spin–orbit coupling rest on a further run, with no atom moved. All the others leave it out.", "The hull is built from a list of measured and predicted phases of these elements, in the same method. Most of those were relaxed by a learned potential and then loosely by DFT, which in a few left the potential's cell as it was.", "In our tests the cohesive energies of 22 transition metals missed by 0.4 eV per atom on average, and a compound carries its elements' errors in proportion.", "The states at the Fermi level are averaged over about 0.1 eV.", "The formation energy is relative to hcp Y (ferromagnetic in r²SCAN, unlike the real metal; the moments lower that metal by about 40 meV per Y atom), hcp Hf and ferromagnetic fcc Co (lower in r²SCAN than its usual form).", "Our list of phases has no other structure of this formula, so none was compared.", "r²SCAN puts the magnetic metals Cr, Fe and Co too low in energy beside many of their compounds, so one that has been made can seem unstable, most of all where that element is among its competing phases. In our tests, the formation energies of CoSb, Co₂P, Zr₂Co, HfCo₂, FeGe, FeSi and Cr₃Si lay about 0.1 to 0.2 eV per atom above measured ones, but those of Pt's alloys with Cr or Fe (CrPt₃, FePt, FePt₃ and Fe₃Pt) lay about as far below."], "values": {"formation_energy_eV_per_atom": 0.002, "energy_above_hull_meV_per_atom": 208, "cohesive_energy_eV_per_atom": 4.83, "band_gap_eV": 0.0, "states_at_fermi_level_per_eV_per_atom": 1.06, "unenhanced_sommerfeld_coefficient_mJ_per_K2_per_mol_of_atoms": 2.49, "density_g_per_cm3": 7.3, "volume_Å3_per_atom": 23.62, "magnetic_order": "none", "formation_energy_with_spin_orbit_eV_per_atom": -0.002, "band_gap_with_spin_orbit_eV": 0.0, "states_at_fermi_level_with_spin_orbit_per_eV_per_atom": 1.04, "dimensions_of_bonding": 3, "is_polar": false, "nearest_neighbours_Å": {"Hf–Co": 2.43, "Y–Co": 2.79}, "neighbours": {"Y": "3 Co (1 at 2.79, 1 at 2.89 and 1 at 3.22 Å), 6 Y at 3.39 to 3.52 Å and 4 Hf at 3.43 to 3.60 Å", "Hf": "2 Co at 2.43 and 2.47 Å (139° apart), 8 Y at 3.43 to 3.60 Å and 2 Hf at 3.51 Å", "Co": "2 Hf at 2.43 and 2.47 Å (92° apart) and 6 Y (2 at 2.79, 2 at 2.89 and 2 at 3.22 Å)"}, "lowest_mixture_of_other_formulas": [{"formula": "HfCo", "space_group": "Pm-3m", "share_of_atoms": 0.5, "formation_energy_eV_per_atom": -0.412, "structure_is_from": "the Materials Project"}, {"formula": "Y", "share_of_atoms": 0.5}], "energy_above_that_mixture_meV_per_atom": 208}, "structure": {"cell": {"a": 6.568, "b": 9.329, "c": 6.166}, "sites": [["Y", "8d", 0.1836, 0.0664, 0.1827], ["Hf", "4c", 0.0514, 0.25, 0.6489], ["Co", "4c", 0.3894, 0.25, 0.4899]], "relaxed_in": "r²SCAN", "before_relaxation": {"source": "a guess, made by putting other elements into a known structure and scaling its cell", "space_group": "Pnma", "cell": {"a": 6.678, "b": 9.273, "c": 6.05}, "sites": [["Y", "8d", 0.1685, 0.0697, 0.1763], ["Hf", "4c", 0.0551, 0.25, 0.6643], ["Co", "4c", 0.3688, 0.25, 0.4739]]}}, "notes_on_the_results": {"notes": ["DFT reaches this structure both by itself and after a learned potential has taken the relaxation's first steps. No distortion of lower symmetry was looked for, except any that an order of spins or orbitals brings, so the crystal may be unstable against one.", "No lower state came from starting with parallel or opposed spins."]}, "run_times": {"relaxation_and_ground_state": ["The learned potential PET-OMat, first guess at the structure, which DFT may not use (16 atoms): 10 s on 4 vCPUs (AMD EPYC).", "r²SCAN single point, 4 runs (16 atoms): from 35 s (120 k-points, light settings) to 84 s (24 k-points, spin-polarised) on 4 vCPUs (Intel Xeon), summing to 3.5 min.", "r²SCAN single point, 17 runs: from 20 s (16 atoms, 120 k-points, spin-polarised, light settings) to 88 s (32 atoms, 72 k-points, spin-polarised, light settings) on 16 vCPUs, summing to 13 min.", "r²SCAN relaxation, 3 runs (16 atoms): from 25 s to 65 s (both of those: 54 k-points, spin-polarised, 5 steps) on 16 vCPUs, summing to 2.2 min.", "r²SCAN single point with band energies (16 atoms, 120 k-points, bands at 135 k-points): 64 s on 16 vCPUs (Intel Xeon).", "r²SCAN single point with density of states (16 atoms, 64 k-points, 512-point k-mesh for the density of states): 38 s on 16 vCPUs (Intel Xeon).", "r²SCAN+SOC single point with density of states (16 atoms, 64 k-points, 512-point k-mesh for the density of states): 81 s on 16 vCPUs (Intel Xeon).", "Together these used 5.0 vCPU-hours."]}}